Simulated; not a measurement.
{"formula": "Na2CeSb2S6", "space_group": "C2/m", "property": "doping limits", "method": {"name": "r²SCAN+rVV10 supercells of the charged native defects, at one k-point, corrected for their size, and set against HSE06's band edges", "program": "VASP 6.6.1, with our DFT code for the band edges and the permittivity, and pydefect 0.10.1 for the correction", "known_error": "Where two crystals' limits differed by 0.75 eV or more, the one with the lower value had reached the higher measured carrier density in 26 of 26 p-type pairs, mostly against three oxides, and 36 of 47 n-type ones, and in wide gaps the limits can be too hopeful by 0.7 eV or more."}, "notes": ["The limits are from vacancies of Na, Ce, Sb and S; interstitial Na, Ce, Sb and S; the antisites S on Na, S on Ce, S on Sb, Na on S, Ce on S, Ce on Na, Ce on Sb, Sb on Na, Sb on Ce, Na on Ce, Na on Sb and Sb on S. Net charges are in brackets, with any spin. With its electrons paired, each is taken at its usual charges, or, if it has none, at growing charges of both signs, up to one that is too great for it, and beyond 4 only as far as its ions' full charges lead. Unpaired electrons are tried where one of those states has a level for them. A listed state needn't be the defect's stable one anywhere in the gap, and at a high charge may include carriers that the host traps beside it. The supercell has 55 atoms, and its images lie 11.4 Å apart. There, at one mean-value k-point, away from Γ, VASP relaxed 100 defect structures with PBEsol, and then, with r²SCAN+rVV10, each defect's best at each charge that it held. A relaxation stops, often at its first step in the second functional, once it is predicted to gain under 4 meV more in the first or 8 meV in the second, and that gain is counted. One that runs out of steps may have up to 50 meV left. The size correction (after Kumagai and Oba) uses a static permittivity of 8 to 81 by axis.", "A limit is the Fermi level at which the first of these native defects costs nothing, and says nothing of whether a dopant dissolves or is shallow.", "The remaining notes are on the crystal's structure and ground state.", "r²SCAN leaves the 4f electron of trivalent Ce at the Fermi level, which can make an insulator a metal. A partly filled 4f shell has several states in r²SCAN, and a calculation can end in one that is up to 0.1 eV per atom above the lowest.", "Without spin–orbit coupling, a narrow gap in r²SCAN+rVV10 of a compound of Sb, Te, Hg or Tl can be too wide as well as too narrow."], "caution": "Some of these results are doubtful; see the notes after them.", "values": {"host_band_gap_eV": 1.47, "p_type_limit_above_valence_band_eV": null, "n_type_limit_below_conduction_band_eV": null, "growth_for_these_limits": "the best for each doping", "are_only_lower_bounds": true}, "structure": {"cell": {"a": 6.912, "b": 11.99, "c": 6.978, "beta": 109.97}, "sites": [["Na", "4g", 0, 0.1684, 0], ["Ce", "2c", 0, 0, 0.5], ["Sb", "4h", 0, 0.3308, 0.5], ["S", "4i", 0.2452, 0, 0.2719], ["S", "8j", 0.2408, 0.17, 0.7259]], "relaxed_in": "r²SCAN+rVV10", "starting_structure": "a calculated one from the Alexandria database"}, "ground_state": {"method": "r²SCAN+rVV10", "program": "our DFT code", "energy_above_hull_meV_per_atom": 65, "magnetic_order": "none"}, "notes_on_the_results": {"notes": ["Aligned by the mean electrostatic potential, HSE06's valence-band top lies 0.17 eV below r²SCAN+rVV10's, and its conduction-band bottom 0.67 eV above r²SCAN+rVV10's, whose gap is 0.63 eV with the supercell's settings. These values leave out spin–orbit coupling, which narrows the ground state's gap by 0.10 eV. The chemical potentials are bounded by the crystal's competing phases, calculated in our DFT code with r²SCAN+rVV10 at 0 K. Any lower form of its own formula is ignored. These energies put the crystal 65 meV per atom above its competing phases of other formulas, so it is taken as level with them, which narrows the chemical potentials' range or fixes them. No growth is in equilibrium with so unstable a crystal. Its own atoms' chemical potentials are on average 0.07 eV higher than those that are used, and one element's may be many times that, which could shift a limit either way.", "p-type limit: not settled, since a calculation gave no energy for interstitial Na (+) and interstitial Ce (2+), which might pin first. The structures that did settle put it at 0.35 eV or more, counted from the valence-band top into the gap. With the Fermi level at that value, Ce on Sb (+) and Sb on Na (2+) cost nothing. This is with chemical potentials, counted from the elements at 0 K, of −2.33 eV for Na, −6.11 eV for Ce, −0.82 eV for Sb and −0.05 eV for S, in equilibrium with solid CeS₂ from the Materials Project, solid NaSbS₂ from the Materials Project and solid CeS₃ (structure by analogy). The limit depends on how stable solid CeS₃ really is, for which only a predicted structure was used.", "In that growth, with the Fermi level at the valence-band top, the formation energies, in the order in which the donors would pin it, are −0.35 eV for Ce on Sb (+), −0.70 eV for Sb on Na (2+), −0.90 eV for interstitial Sb (3+), −0.61 eV for Ce on Na (3+), −0.79 eV for interstitial Ce (4+), −0.24 eV for Ce on Na (2+, spin 1/2), −0.01 eV for Sb on Ce (+), 0.26 eV for Na on S (3+), 0.23 eV for S on Na (+), 0.55 eV for the S vacancy (2+), 1.72 eV for Ce on S (6+), 1.02 eV for S on Sb (+), 1.17 eV for S on Ce (+, spin 1/2) and 1.82 eV for Na on S (+). For Ce on S (4+) there is only a rough estimate from PBEsol, by which it would pin the Fermi level later. Ce on Sb (+) has 6 S at 2.72 to 2.77 Å, where Sb had 6 S at 2.68 to 2.80 Å.", "n-type limit: not settled, since a calculation gave no energy for the S vacancy (2−) and interstitial S (2−), which might pin first. The structures that did settle put it at 0.81 eV or more, counted from the conduction-band bottom into the gap. With the Fermi level at that value, Na on Sb (2−) costs nothing. This is with chemical potentials, counted from the elements at 0 K, of −2.42 eV for Na, −6.09 eV for Ce, −0.71 eV for Sb and −0.06 eV for S, in equilibrium with solid CeS₂ from the Materials Project, solid NaSbS₂ from the Materials Project, solid Ce₃S₅ (structure by analogy) and solid Sb₂S₃ from the Materials Project. The limit depends on how stable solid Ce₃S₅ really is, for which only a predicted structure was used.", "In that growth, with the Fermi level at the conduction-band bottom, the formation energies, in the order in which the acceptors would pin it, are −1.62 eV for Na on Sb (2−), −0.79 eV for Sb on Ce (−), −2.31 eV for Na on Ce (3−), −0.69 eV for the Na vacancy (−), −1.73 eV for the Sb vacancy (3−), −2.30 eV for the Ce vacancy (4−), −1.12 eV for the Ce vacancy (3−, spin 1/2), −0.23 eV for S on Na (−), 0.21 eV for S on Ce (−, spin 1/2), 0.86 eV for S on Ce (2−) and 2.10 eV for Sb on S (−). Where a defect costs more at a greater charge, by these energies it never takes that charge with the Fermi level in the gap. Na on Sb (2−) has 6 S at 2.83 Å, where Sb had 6 S at 2.68 to 2.80 Å.", "Interstitial Sb (5+), interstitial Sb (4+), S on Na (3+), S on Na (2+), S on Ce (2+), Na on S (2+), Sb on Na (4+) and Sb on Na (3+) are left out, since each doesn't hold that charge here, and takes electrons from the valence band or from distant atoms. Ce on S (2+), Na on S (3−) and Ce on S (4−) are left out, since each doesn't hold that charge here, and gives electrons to the conduction band or to distant atoms. The S vacancy (+), interstitial Ce (3+), Ce on S (5+), Sb on Na (+), S on Na (3−), S on Ce (4−), S on Ce (6−), Na on S (−), Na on S (2−), Ce on S (2−) and Ce on S (3−) are left out, since each gave no energy, so a limit may in truth lie deeper in the gap. Whether a defect holds a charge was tested only in PBEsol or r²SCAN, so a state that is left out might be held with the Fermi level between r²SCAN's band edge and HSE06's. One of the runs for each of S on Na (+), S on Ce (2+), Na on S (+), Na on S (2+), Ce on S (2+), Ce on S (4+), Ce on S (6+), S on Na (−), Na on S (3−) and Ce on S (4−) gave no usable energy, so a cheaper form may have been missed. A hole or an electron in a wide orbital that is made of a band's own states is taken to move with that band's edge from r²SCAN to HSE06. The formation energies above include that change, which is 0.17 eV for S on Ce (+, spin 1/2), 0.17 eV for the Ce vacancy (3−, spin 1/2) and 1.34 eV for S on Ce (2−).", "The remaining notes are on the crystal's structure and ground state.", "Its Ce comes out tetravalent, with no moment, which is doubtful in a compound without N, O, F or Cl: in our tests Ce was trivalent in all 30 such compounds that had a gap and a measured structure, though most of their formulas ask for that. So the real crystal, if it exists, may have moments on Ce, and then a narrower gap or none, whatever the method's usual error."]}, "run_times": {"this_property": ["Our DFT code, r²SCAN single point, 2 runs (11 atoms): 11 s (36 k-points) and 69 s (160 k-points) on 4 vCPUs (Intel Xeon).", "Our DFT code, r²SCAN single point with band energies (11 atoms, 100 k-points, bands at 150 k-points): 18 s on 16 vCPUs (Intel Xeon).", "Our DFT code, r²SCAN single point with band energies, 2 runs (11 atoms): 17 s (80 k-points, bands at 4 k-points) and 19 s (100 k-points, bands at 20 k-points) on 4 vCPUs (Intel Xeon).", "Our DFT code, HSE06 single point (11 atoms, 4×4×4 k-mesh): 2.4 min on 16 vCPUs (Intel Xeon).", "Our DFT code, r²SCAN DFPT Γ-point phonons, permittivity and Born charges with their ground state (11 atoms, 160 k-points, 640-point k-mesh for the field's response in a reduced basis, 1,920-point k-mesh for the sum of the electric susceptibility): 36 min on 16 vCPUs (Intel Xeon).", "pydefect, finite-size charge corrections, 83 runs: 2 to 4 s each on 4 vCPUs, summing to 3.9 min.", "Its runs, timed or not, include those on the perfect crystal, and any on an element, but not those behind its hull of competing phases."]}}